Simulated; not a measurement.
{"formula": "MnTeO4", "space_group": "P2_1/c", "property": "magnetic ordering temperature, exchange couplings and magnons", "method": {"name": "r²SCAN+U (U = 1.7 eV on Mn) fit to collinear orders' energies, with a classical Monte Carlo", "program": "The DFT code and UppASD 6.0.2", "known_error": "On oxides and fluorides with a U it was mostly too low, and came within a quarter of the measured ordering temperature for 7 of 9 in our first test but only 1 of 11 in a second, where it gave 0.1 to 2 times the measured one, and it was far too high for a ferromagnetic iodide."}, "notes": ["The couplings are from the energies of collinear orders, with the relaxed crystal held. 21 runs were made, in cells of up to 24 atoms. The k-meshes have 60 to 120 points.", "The magnons are from linear spin-wave theory without anisotropy.", "The Curie–Weiss temperature is much rougher than an ordering temperature, and can have the wrong sign where couplings compete.", "A coupling's neighbours are the number of such pairs that an atom of its first site has, on average.", "With the same couplings, quantum spins S would have mean-field and Curie–Weiss temperatures (S + 1)/S times as large as these classical ones.", "With a U the couplings and magnons may still be too strong. Classical spins order too low, which can hide that in the temperature.", "The values leave out spin–orbit coupling.", "The remaining notes are on the crystal's structure and ground state.", "In our tests on oxides of divalent Mn or Ni, the gap in r²SCAN with a U was mostly too narrow, by up to 1.8 eV.", "r²SCAN+U can choose the wrong magnetic order, or give one to a crystal that really has none."], "caution": "Some of these results are doubtful; see the notes after them.", "values": {"neel_temperature_K": 22, "mean_field_temperature_K": 34, "curie_weiss_temperature_K": -72, "model_keeps_the_order": true, "magnon_bandwidth_meV": 4.7, "fastest_magnon_speed_km_per_s": 2.3, "slowest_magnon_speed_km_per_s": 0.75, "mean_spins_with_what_they_induce_μB": {"Mn": 5.0}, "chief_couplings": [{"pair": "Mn–Mn", "distance_Å": 3.67, "neighbours": 4, "spins": "opposed", "J_meV": -1.89}, {"pair": "Mn–Mn", "distance_Å": 4.77, "neighbours": 2, "spins": "parallel", "J_meV": -0.41}, {"pair": "Mn–Mn", "distance_Å": 5.72, "neighbours": 2, "spins": "opposed", "J_meV": -1.54}, {"pair": "Mn–Mn", "distance_Å": 5.9, "neighbours": 4, "spins": "parallel", "J_meV": -0.79}, {"pair": "Mn–Mn", "distance_Å": 6.42, "neighbours": 2, "spins": "opposed", "J_meV": -0.99}, {"pair": "Mn–Mn", "distance_Å": 7.34, "neighbours": 2, "spins": "parallel", "J_meV": -0.46}, {"pair": "Mn–Mn", "distance_Å": 7.45, "neighbours": 2, "spins": "opposed", "J_meV": -0.57}]}, "structure": {"cell": {"a": 5.724, "b": 4.765, "c": 5.584, "beta": 110.88}, "sites": [["Mn", "2a", 0, 0, 0], ["Te", "2d", 0.5, 0, 0.5], ["O", "4e", 0.1863, 0.1706, 0.3762], ["O", "4e", 0.3619, 0.7283, 0.6836]], "relaxed_in": "r²SCAN+U (U = 1.7 eV on Mn)", "starting_structure": "a calculated one from the Alexandria database"}, "ground_state": {"method": "r²SCAN+U", "program": "dft", "energy_above_hull_meV_per_atom": 26, "magnetic_order": "antiferromagnetic"}, "notes_on_the_results": {"notes": ["They are fitted to E = −Σ J e·e over pairs of unit vectors, so a positive J favours parallel spins. There are 8 couplings, out to 7.4 Å, which take in those of longer bonds. Of the couplings, 1 is too small to tell from none, and taken as none. The fit has no separate term for 2 bonds within that reach, the shortest at 7.34 Å, so their couplings are either missing or taken in by others. The fit misses the energies by 0.17 meV per spin, where those energies span 14 meV per spin. With only 7 of the couplings it misses by 0.49, so the others may be standing in for something else, and the results are rough.", "All of one atom's couplings add up to: Mn +8.82 meV. In such a sum each counts as positive where it favours this order. In the model, parallel spins lie 14 meV per spin above this order, with the structure held.", "In the model this order is stable against every small turn, so no spiral, canting or other order lies lower.", "Couplings that oppose this order cancel 36% of those that favour it. The Monte Carlo's figure is sensitive to errors in that share.", "The remaining notes are on the crystal's structure and ground state.", "Learned potentials relaxed some other structures of this formula and put them higher, and DFT didn't calculate them, so one may still be lower."]}, "run_times": {"this_property": ["r²SCAN+U single point, 20 runs (spin-polarised): from 9 s (12 atoms, 120 k-points) to 21 s (24 atoms, 75 k-points) on 16 vCPUs, summing to 4.7 min.", "r²SCAN+U single point (12 atoms, 120 k-points, spin-polarised): 21 s on 4 vCPUs (AMD EPYC).", "UppASD, classical Heisenberg Monte Carlo temperature scan with the model's ground state and spin waves (4 spins and 36 couplings per cell, supercells of some thousands of spins): 21 s on 16 vCPUs (AMD EPYC).", "Together these used 81 vCPU-minutes."]}}